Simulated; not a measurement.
{"formula": "ZrPd5Al", "space_group": "P4/mmm", "property": "orbital make-up of the electronic states", "method": {"name": "r²SCAN, with Löwdin's projections of the states", "program": "our DFT code", "known_error": "In our tests on 61 crystals, our DFT code and VASP agreed within 0.05 eV on a centre and 1 point on a share nine times in ten, but another choice of orbitals often changes a share by 10 to 60% of itself, and typically moves a centre by 0.1 eV, or by 0.3 for an early metal's d and 0.7 for a metal's p."}, "notes": ["Our DFT code projects the states on free atoms' orbitals, made orthogonal by Löwdin's method, and our own script averages over energy, so counts and shares are approximate.", "A shell's centre is the mean energy of the middle 80% of its filled states, over all its element's atoms, and its marks are the means around their 10% and 90% points. Its count includes its share of the bonds, so a formally empty shell has one too.", "Energies are from the Fermi level, and states are counted down to −12 eV, or −17 for Zr 4d and Al 3p. A shell may have gaps between its marks, so its centre is a mean and needn't be a level. Weight in a distant band can pull a mark far out, and the centre too.", "Densities of states are of both spins, and are converged to about 5%, except beside narrow peaks and in dips. Those at the Fermi level are averaged over about 0.1 eV, so beside a steep edge they take in its tail."], "caution": "Some of these results are doubtful; see the notes after them.", "structure": {"cell": {"a": 4.021, "c": 6.934}, "sites": [["Zr", "1a", 0, 0, 0], ["Pd", "1c", 0.5, 0.5, 0], ["Pd", "4i", 0, 0.5, 0.2855], ["Al", "1d", 0.5, 0.5, 0.5]], "relaxed_in": "r²SCAN", "starting_structure": "a calculated one from the Alexandria database"}, "values": {"filled_shells": {"Zr 4d": {"electrons_per_atom": 2.8, "centre_eV": -3.02, "lower_mark_eV": -5.0, "upper_mark_eV": -0.6}, "Pd 4d": {"electrons_per_atom": 9.3, "centre_eV": -3.17, "lower_mark_eV": -4.9, "upper_mark_eV": -1.5}, "Al 3p": {"electrons_per_atom": 2.1, "centre_eV": -3.19, "lower_mark_eV": -5.5, "upper_mark_eV": -0.7}}, "states_at_the_fermi_level_per_eV_per_atom": 0.16, "mean_states_per_eV_per_atom_in_ranges_from_the_fermi_level": {"−1.5 to 0 eV": 0.65, "−0.3 to 0 eV": 0.18, "0 to 0.3 eV": 0.16, "0 to 1.5 eV": 0.31}, "shares_at_the_fermi_level_percent": {"Zr 4d": 25, "Pd 4d": 22, "Al 3p": 13, "the rest": 40}, "states_at_the_fermi_level_per_eV_per_atom_of_its_element": {"Zr 4d": 0.29, "Pd 4d": 0.049, "Al 3p": 0.15}}, "ground_state": {"method": "r²SCAN", "program": "our DFT code", "energy_above_hull_meV_per_atom": 38, "magnetic_order": "none"}, "notes_on_the_results": {"notes": ["Within 1.5 eV of the Fermi level the density of states, per eV and atom and averaged over about 0.1 eV, is highest (1.23) at +1.45 eV. Within 1.5 eV of the Fermi level it is lowest (0.074) at +0.80 eV.", "The rest of the states lies in shells that aren't named, such as most elements' outer s, or in no orbital, as between the atoms. At the Fermi level it is so large that the named shells are a poor description. Most metals' empty p shells aren't projected on, so their neighbours' counts and shares take in part of that weight."]}, "run_times": {"this_property": ["Our DFT code, r²SCAN single point with density of states (7 atoms, 405 k-points, 2,560-point k-mesh for the density of states): 39 s on 4 vCPUs (AMD EPYC)."]}}